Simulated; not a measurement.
{"property": "adsorption energy", "adsorbate": "SF6", "adsorbate_name": "sulfur hexafluoride", "adsorbate_formula": "F6S", "surface": "bare rutile SnO₂(110)", "series": ["Adsorption of fluorinating gases on bare rutile SnO₂(110), changing the gas", "Adsorption of the compounds MF6 on bare rutile SnO₂(110), changing the central atom M", "Adsorption of SF6 on bare oxides, changing the oxide", "Adsorption of SF6 on rutile SnO₂(110), changing how the surface is ended"], "definition": "The energy of the slab with one adsorbate, less those of the relaxed clean slab and the free adsorbate, so that a negative one means binding. It has no zero-point, thermal or spin–orbit term.", "method": "Plane-wave PAW DFT, with a dipole correction and Gaussian smearing of 0.01 eV, extrapolated to none. r²SCAN+rVV10 relaxed the slabs at a cutoff of 570 eV with the Γ point. rev-vdW-DF2, RPBE-D3, HSE06-D3 and ωB97M-V are self-consistent single points on those structures, at 510 eV (570 for ωB97M-V). D3 is the dftd3 library's, with zero damping for RPBE and Becke–Johnson damping for HSE06. The free adsorbate is in a box, at Γ. The DFT code's cutoffs are the middle of a smooth edge, and its single points have its search for lower electronic states. The slab's runs have no spin, and that with the adsorbate was tested for a magnetic state.", "slab": "The slab was cut from the bulk crystal, with 4 trilayers, of which the lowest 2 are held. Its back is bare and relaxed. Its cell has 96 O and 48 Sn, and one adsorbate on one side, which is 0.78 per nm².", "search": "The learned potential PET-MAD with D3 and another learned potential proposed poses from 240 starts and 48 further moves. DFT took a few steps in 10 trials, and went on to relax 4. The search was for the whole molecule, and didn't look for its reactions, whose products may lie much lower. Starts were put in contact, so a barrier may lie between the gas and a structure here.", "known_errors": "Against 25 measured energies of small molecules on bare MgO, TiO₂ and ZnO, r²SCAN+rVV10 passed our check. It missed them by 0.12 eV on average (20% of their mean), always binding too strongly, and changes between like cases by 0.08 eV (23%). The other methods' errors in the energies were 9% in rev-vdW-DF2, 17% in RPBE-D3, 24% in HSE06-D3 and 19% in ωB97M-V. None of those adsorbates had F or S, so this case counts as unchecked. In 76 adsorptions of molecules on silicon and, less often, its oxide and nitride, mostly weak ones, the mean differences from our values corrected to CCSD(T) were 8% (0.05 eV) for r²SCAN+rVV10, 10% for rev-vdW-DF2, 12% for ωB97M-V, 15% for RPBE-D3 and 17% for HSE06-D3. In 70 random cases, two searches that were at least as thorough as this one differed by over 0.05 eV in five (by up to 1.2 eV, or about 50%), and in a sixth only one of them found a minimum with the molecule whole. So a lower structure is missed in a few per cent or more. In 25 cases, 1.3 to 2 times the area moved the energy by 0.02 eV on average (1%), and 0.19 at most. In 27 cases on nine crystalline faces, a slab half as thick again moved it by 0.01 eV on average (1%) and 0.08 at most, but on rutile TiO₂(110) the thickness moved it by up to 0.3 eV (12%).", "notes": ["Binding on this face changes with the number of layers. On the bare slab, split water is bound about 0.1 eV (6%) more weakly than with five or six."], "adsorption_energy_eV": {"r²SCAN+rVV10": -0.53, "rev-vdW-DF2": -0.33, "RPBE-D3": -0.25, "HSE06-D3": -0.45, "ωB97M-V": -0.55}, "agreement": "The 5 functionals agree on the sign. They span 0.30 eV, or 57% of r²SCAN+rVV10's value.", "log10_of_the_desorption_rate_per_s": {"about": "Only an estimate, which takes the binding energy for the barrier. Its prefactor of 1e16 per second is assumed, and could be off by two or three powers of ten. Each 0.1 eV of error in the energy is about another, and r²SCAN+rVV10 mostly binds too strongly, so the true rate is probably higher, and may lie outside the range. A reaction may come first.", "150 °C": {"r²SCAN+rVV10": 10, "range_over_the_functionals": [9, 13]}, "300 °C": {"r²SCAN+rVV10": 11, "range_over_the_functionals": [11, 14]}}, "in_r²SCAN+rVV10": {"geometry": {"about": "A bond here is a distance within 0.4 Å of the sum of two covalent radii, or 0.3 Å with H.", "binding": "No atom of it is within bonding distance of the surface, and it has no ordinary hydrogen bond.", "pair_that_comes_nearest_to_a_bond_ang": {"adsorbate F to surface Sn": 2.67}, "height_of_its_lowest_F_over_the_outermost_O_ang": 1.07, "its_most_changed_bonds_free_and_adsorbed_ang": {"S–F": [[1.574, 1.613], [1.574, 1.611], [1.574, 1.557], [1.574, 1.557]]}, "largest_move_in_the_slab_but_for_H_ang": {"O": 0.06}, "shortest_distance_to_its_periodic_images_ang": 9.93}, "parts_of_the_energy_eV": {"straining_the_slab": 0.02, "straining_the_adsorbate": 0.06, "joining_the_two_in_those_shapes": -0.61}, "rVV10's_term_within_the_whole_eV": -0.3, "bader_charges_e": {"net_on_the_adsorbate's_atoms": -0.01}, "dipole_of_the_free_adsorbate_debye": 0.0, "shift_of_the_vacuum_level_on_adsorption_eV": -0.48, "other_relaxed_structures": [{"binding": "Its F is near enough to the surface's Sn for a long or partial bond.", "closest_bonds": ["adsorbate F (which had bonds to 1 S) to surface Sn (which had bonds to 5 O), 2.49 Å"], "energy_from_the_same_zero_eV": -0.52}], "structure": {"about": "In Å, from the slab's nearest atom, with z along the outward normal.", "cell_ang": [[11.709, 0.0, 0.0], [4.018, 10.997, 0.0], [0.0, 0.0, 34.0]], "adsorbate": ["S 1.28 0.90 3.79", "F 2.19 1.54 4.88", "F 2.23 1.55 2.65", "F 0.39 2.18 3.74", "F 2.17 -0.37 3.75", "F 0.36 0.26 4.87", "F 0.36 0.25 2.63"], "nearest_atoms_of_the_slab": ["Sn 0.00 0.00 0.00", "Sn 2.62 1.83 0.00", "O 2.03 -0.11 0.22", "O 0.59 1.94 0.22", "O -1.91 2.74 1.57", "O 1.92 -2.73 1.57", "O 0.70 4.57 1.57", "O 4.53 -0.91 1.57", "O -0.60 -1.94 0.28", "O -2.03 0.10 0.28", "O 4.64 1.73 0.28", "O 3.22 3.77 0.28", "Sn -0.61 3.66 0.39", "Sn 3.23 -1.83 0.39"]}}, "orbital_levels_from_the_vacuum_eV": {"about": "A thin slab's edges differ from a thick crystal's, and may be those of either face. An empty level within 1.2 eV of the vacuum is left out.", "r²SCAN+rVV10": {"clean_slab_over_the_whole_zone": {"highest_filled": -7.83, "lowest_empty": -6.4}, "free_adsorbate": {"highest_filled": -10.69, "lowest_empty": -2.46}, "with_the_adsorbate_on_the_mesh": {"highest_filled": -7.38, "lowest_empty": -5.91, "shares_of_those_on_the_adsorbate": [0.0, 0.01]}}, "HSE06": {"clean_slab_over_the_whole_zone": {"highest_filled": -8.64, "lowest_empty": -6.22}, "free_adsorbate": {"highest_filled": -12.01, "lowest_empty": -2.0}, "with_the_adsorbate_on_the_mesh": {"highest_filled": -8.2, "lowest_empty": -5.74, "shares_of_those_on_the_adsorbate": [0.0, 0.01]}}}, "runs_below": "They are those on the slab with its adsorbate, and any that ran out of memory. The references' had like inputs, and are left out with their warnings. The first steps were stopped after six on purpose, which the DFT code can call a failure.", "run_times": ["relaxations with a learned potential, and not DFT (151 atoms): 24 s on one shared H100.", "search for poses with the learned potential PET-MAD-S 1.6.0 and D3 (151 atoms): 1,620 s on 16 vCPUs (AMD EPYC).", "r²SCAN+rVV10 first steps from several poses in the DFT code, 3 runs (151 atoms): 426 to 632 s each on 8 vCPUs (Intel Xeon).", "r²SCAN+rVV10 relaxation, 3 runs (151 atoms): 58 to 959 s each on 8 vCPUs (AMD EPYC, Intel Xeon).", "run in the DFT code that needed more memory, 3 runs: 203 to 796 s each on 8 vCPUs (AMD EPYC, Intel Xeon).", "r²SCAN+rVV10 single point, 2 runs (151 atoms): 123 to 181 s each on 16 vCPUs (AMD EPYC, Intel Xeon).", "rev-vdW-DF2 and RPBE single points (151 atoms): 51 s on 8 vCPUs (AMD EPYC).", "HSE06 single point (151 atoms): 573 s on 8 vCPUs (AMD EPYC).", "ωB97M-V single point (151 atoms): 1,791 s on 16 vCPUs (Intel Xeon)."]}